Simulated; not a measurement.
{"formula": "RbTbCdBr6", "space_group": "P-31c", "property": "band gap", "method": {"name": "HSE06, without phonons or spin–orbit coupling", "program": "our DFT code"}, "notes": ["Real 4f levels can lie within the gap, and absorb light below it.", "The remaining notes are on the crystal's structure and ground state.", "Tb is calculated as trivalent, with its 4f electrons held in the core, so their moment and levels are left out. Its PAW file is pslibrary's, regenerated with an added f projector that was set by agreement with VASP."], "structure": {"cell": {"a": 7.228, "c": 14.444}, "sites": [["Rb", "2b", 0, 0, 0], ["Tb", "2c", "1/3", "2/3", 0.25], ["Cd", "2d", "2/3", "1/3", 0.25], ["Br", "12i", 0.0029, 0.3778, 0.6372]], "relaxed_in": "r²SCAN+rVV10", "starting_structure": "a calculated one from the Alexandria database"}, "values": {"band_gap_eV": 4.66, "gap_type": "direct", "valence_top_at": "Γ", "conduction_bottom_at": "Γ", "least_direct_gap_eV": 4.66}, "ground_state": {"method": "r²SCAN+rVV10", "program": "our DFT code", "energy_above_hull_meV_per_atom": 36, "band_gap_eV": 3.98, "magnetic_order_without_4f_moments": "none"}, "notes_on_the_results": {"on_the_method": {"known_error": "In our tests on ten ionic halides to which it gave 4 to 6 eV, HSE06 was 1.1 to 2.6 eV narrower than the measured band gap."}}, "run_times": {"this_property": ["Our DFT code, HSE06 single point with band energies (18 atoms, 12 k-points, bands at 2 k-points): 2.6 min on 16 vCPUs (Intel Xeon)."]}}